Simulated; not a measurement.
{"formula": "Y2O2Te", "space_group": "P6_3/mmc", "property": "spin–orbit splittings at the band edges", "method": {"name": "r²SCAN with spin–orbit coupling", "program": "dft", "known_error": "In our tests on 11 semiconductors with no atom heavier than tellurium, r²SCAN's split-off energies were typically 5% under the measured ones (in Carrier and Wei, arXiv:cond-mat/0403409), while its gaps are usually too narrow, and its spin splittings have had only one test against measurement (Sakano et al., arXiv:1205.3005)."}, "notes": ["The bands, and so the gap, were made self-consistent with spin–orbit coupling, with no atom moved.", "The crystal has an inversion, which with time reversal keeps every level twofold, so no band's spins are split.", "The remaining notes are on the crystal's structure and ground state.", "With spin–orbit coupling a gap in r²SCAN is usually too narrow, so it needn't be nearer the real one than the gap without."], "caution": "The crystal's structure or ground state is in some doubt; see the notes after the results.", "structure": {"cell": {"a": 3.906, "c": 14.388}, "sites": [["Y", "4f", "1/3", "2/3", 0.0973], ["O", "4f", "1/3", "2/3", 0.5597], ["Te", "2b", 0, 0, 0.25]], "relaxed_in": "r²SCAN", "starting_structure": "a guess, made by putting other elements into another crystal's structure, and relaxing or resizing it with learned potentials"}, "values": {"r²SCAN_gap_without_the_coupling_eV": 1.09, "r²SCAN_gap_with_the_coupling_eV": 0.81, "valence_top_at": "Γ", "conduction_bottom_at": "K", "valence_spin_splitting_meV": 0, "valence_spin_splitting_coefficient_α_eV_Å": 0, "conduction_spin_splitting_meV": 0, "conduction_spin_splitting_coefficient_α_eV_Å": 0}, "ground_state": {"method": "r²SCAN", "program": "dft", "energy_above_hull_meV_per_atom": 82, "magnetic_order": "none"}, "notes_on_the_results": {"notes": ["Without the coupling, neither edge is a threefold level that lies clear of the other bands, so no split-off energy is given.", "The remaining notes are on the crystal's structure and ground state.", "The crystal lies 82 meV per atom above another structure of this formula, one from the Materials Project in space group I4/mmm.", "At its size, the gap in r²SCAN is typically 20 to 40% too narrow, by our tests, and can be under half the real one."]}, "run_times": {"this_property": ["r²SCAN+SOC single point with band energies (10 atoms, 72 k-points, with a search for the band edges over many further k-points): 8 s on 16 vCPUs (AMD EPYC)."]}}